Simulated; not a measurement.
{"formula": "SrIrGe", "space_group": "P4/nmm", "property": "electric field gradients and quadrupole couplings", "method": {"name": "r²SCAN+rVV10", "program": "our DFT code", "known_error": "In our tests on 74 crystals, 83 quadrupole couplings of various elements lay typically 10% from the measured ones, and within 25% four times in five, though small ones can be far off."}, "notes": ["The gradients are for atoms at rest. Vzz is the tensor's principal value of largest size. A coupling is the size of eQVzz/h, for the isotope's tabulated quadrupole moment Q (Stone, IAEA, INDC(NDS)-0833, 2021). The gradients are calculated with harder PAW data than usual, which can change the gradients at elements other than Ir by about a tenth.", "Spin–orbit coupling is left out, which can move the gradients at and beside Ir. In our tests it moved some heavy elements' by next to nothing, and Bi's in Bi₂Se₃ by over half.", "The gradient at Ir is less sure than the known error says. In our repeats of gradients over 0.3 × 10²¹ V/m² that passed our other checks, our DFT code's and VASP's sizes differed by over a quarter at 17 of 48 sites of Ni and 12 of 44 of Ir, against 4% of all others."], "caution": "Some of these results are doubtful; see the notes after them.", "values": {"sites": {"Sr": {"Vzz_1e21_V_per_m2": -4.62, "asymmetry": 0.0, "isotope": "87Sr", "quadrupole_coupling_size_MHz": 34.1, "highest_NQR_line_MHz": 5.68}, "Ge": {"Vzz_1e21_V_per_m2": 0.56, "asymmetry": 0.0, "isotope": "73Ge", "quadrupole_coupling_size_MHz": 2.64, "highest_NQR_line_MHz": 0.44}}}, "structure": {"origin_choice": 2, "cell": {"a": 4.167, "c": 8.274}, "sites": [["Sr", "2c", 0.25, 0.25, 0.3107], ["Ir", "2a", 0.75, 0.25, 0], ["Ge", "2c", 0.25, 0.25, 0.8377]], "relaxed_in": "r²SCAN+rVV10", "starting_structure": "a calculated one from the Alexandria database"}, "ground_state": {"method": "r²SCAN+rVV10", "program": "our DFT code", "energy_above_hull_meV_per_atom": 17, "magnetic_order": "none"}, "notes_on_the_results": {"notes": ["By Löwdin's projections, Ir's d orbitals hold 8.08 electrons, and dxy + dx²−y² − (dxz + dyz)/2 − dz² is −0.17, with z along the axis of Vzz. These counts move charge from anions to cations, so they compare only between sites with like neighbours, and to about 0.03 electron. A positive imbalance makes Vzz more positive, but uneven p orbitals, which aren't counted, often outweigh it.", "At Sr and Ge, a coarser mesh of k-points may change the gradient by up to a quarter, or by 0.04 × 10²¹ V/m² where it is small."]}, "run_times": {"this_property": ["Our DFT code, r²SCAN+rVV10 single point with electric field gradients (6 atoms, 2,744 k-points, 800 eV cutoff): 31 s on 16 vCPUs (AMD EPYC).", "Our DFT code, r²SCAN+rVV10 single point with electric field gradients (6 atoms, 1,280 k-points, 800 eV cutoff): 53 s on 4 vCPUs (AMD EPYC).", "Our DFT code, r²SCAN+rVV10 single point (6 atoms, 576 k-points): 15 s on 4 vCPUs (AMD EPYC).", "Together these used 13 vCPU-minutes."]}}